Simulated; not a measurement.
{"formula": "Sc5HfZn6", "space_group": "Cmmm", "property": "orbital make-up of the electronic states", "method": {"name": "r²SCAN, with Löwdin's projections of the states", "program": "our DFT code", "known_error": "In our tests on 61 crystals, our DFT code and VASP agreed within 0.05 eV on a centre and 1 point on a share nine times in ten, but another choice of orbitals often changes a share by 10 to 60% of itself, and typically moves a centre by 0.1 eV, or by 0.3 for an early metal's d and 0.7 for a metal's p."}, "notes": ["Our DFT code projects the states on free atoms' orbitals, made orthogonal by Löwdin's method, and our own script averages over energy, so counts and shares are approximate.", "A shell's centre is the mean energy of the middle 80% of its filled states, over all its element's atoms, and its marks are the means around their 10% and 90% points. Its count includes its share of the bonds, so a formally empty shell has one too.", "In our tests against measurement (in arXiv:1505.05245 and arXiv:2007.11150), r²SCAN put the d states of Zn and Cd 1.6 to 3.2 eV too high.", "Energies are from the Fermi level, and states are counted down to −17 eV. A shell may have gaps between its marks, so its centre is a mean and needn't be a level. Weight in a distant band can pull a mark far out, and the centre too.", "Densities of states are of both spins, and are converged to about 5%, except beside narrow peaks and in dips. Those at the Fermi level are averaged over about 0.1 eV, so beside a steep edge they take in its tail.", "The rest of the states lies in shells that aren't named, such as most elements' outer s, or in no orbital, as between the atoms. Most metals' empty p shells aren't projected on, so their neighbours' counts and shares take in part of that weight.", "The d shell of Sc is wide enough to take in part of the neighbours' states, so its weight in the filled states and at the Fermi level can be too high.", "These states are calculated without spin–orbit coupling, which would split Hf 5d."], "caution": "The crystal's structure or ground state is in some doubt; see the notes after the results.", "structure": {"cell": {"a": 4.692, "b": 14.099, "c": 6.644}, "sites": [["Sc", "2a", 0, 0, 0], ["Sc", "4i", 0, 0.332, 0], ["Sc", "4j", 0, 0.3337, 0.5], ["Hf", "2d", 0, 0, 0.5], ["Zn", "4l", 0, 0.5, 0.2502], ["Zn", "8n", 0, 0.1659, 0.2515]], "relaxed_in": "r²SCAN", "starting_structure": "a calculated one from the Alexandria database"}, "values": {"filled_shells": {"Sc 3d": {"electrons_per_atom": 2.1, "centre_eV": -1.57, "lower_mark_eV": -4.7, "upper_mark_eV": -0.2}, "Hf 5d": {"electrons_per_atom": 3.7, "centre_eV": -1.78, "lower_mark_eV": -5.0, "upper_mark_eV": -0.3}, "Zn 3d": {"electrons_per_atom": 9.9, "centre_eV": -7.24, "lower_mark_eV": -7.4, "upper_mark_eV": -7.1}}, "states_at_the_fermi_level_per_eV_per_atom": 0.69, "mean_states_per_eV_per_atom_in_ranges_from_the_fermi_level": {"−1.5 to 0 eV": 0.67, "−0.3 to 0 eV": 0.76, "0 to 0.3 eV": 0.71, "0 to 1.5 eV": 0.73}, "shares_at_the_fermi_level_percent": {"Sc 3d": 65, "Hf 5d": 14, "Zn 3d": 1, "the rest": 19}, "states_at_the_fermi_level_per_eV_per_atom_of_its_element": {"Sc 3d": 1.08, "Hf 5d": 1.15, "Zn 3d": 0.019}}, "ground_state": {"method": "r²SCAN", "program": "our DFT code", "energy_above_hull_meV_per_atom": 14, "magnetic_order": "ferromagnetic", "kind_of_order_is_decided_in_this_method": false}, "notes_on_the_results": {"notes": ["Within 1.5 eV of the Fermi level the density of states, per eV and atom and averaged over about 0.1 eV, is highest (1.13) at +1.40 eV. Within 1.5 eV of the Fermi level it is lowest (0.40) at +0.70 eV.", "The remaining notes are on the crystal's structure and ground state.", "The magnetic order is undecided, since the lowest states are too close to rank with confidence. DFT often gives a metal weak moments that the real one lacks, so this one's may not be real."]}, "run_times": {"this_property": ["Our DFT code, r²SCAN single point with density of states (12 atoms, 384 k-points, 2,250-point k-mesh for the density of states, spin-polarised): 2.0 min on 16 vCPUs (AMD EPYC)."]}}